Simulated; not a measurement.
{"formula": "K2Rh2SnO6", "space_group": "C2/m", "property": "electric field gradients and quadrupole couplings", "method": {"name": "r²SCAN", "program": "dft", "known_error": "In our tests on 74 crystals, 83 quadrupole couplings of various elements lay typically 10% from the measured ones, and within 25% four times in five, though small ones can be far off."}, "notes": ["The gradients are for atoms at rest. Vzz is the tensor's principal value of largest size. A coupling is the size of eQVzz/h, for the isotope's tabulated quadrupole moment Q (Stone, IAEA, INDC(NDS)-0833, 2021). A site's number counts its element's sites in the structure's order.", "Spin–orbit coupling is left out, which can move the gradients at and beside Sn. In our tests it moved some heavy elements' by next to nothing, and Bi's in Bi₂Se₃ by over half.", "The remaining notes are on the crystal's structure and ground state.", "In our tests on compounds of Rh, Ir, Pd, Pt or Au with oxygen or a halogen, the gap in r²SCAN was typically 30 to 50% narrower than HSE06's, which may itself be too wide."], "values": {"sites": {"K": {"Vzz_1e21_V_per_m2": -4.49, "asymmetry": 0.27, "Vzz_axis": "at 38° to its shortest bond (to O)", "isotope": "39K", "quadrupole_coupling_size_MHz": 6.55, "highest_NQR_line_MHz": 3.31}, "Rh": {"Vzz_1e21_V_per_m2": -2.42, "asymmetry": 0.03}, "Sn": {"Vzz_1e21_V_per_m2": 10.7, "asymmetry": 0.02}, "O1": {"Vzz_1e21_V_per_m2": -5.13, "asymmetry": 0.13, "isotope": "17O", "quadrupole_coupling_size_MHz": 3.18, "highest_NQR_line_MHz": 0.949}, "O2": {"Vzz_1e21_V_per_m2": -5.46, "asymmetry": 0.2, "isotope": "17O", "quadrupole_coupling_size_MHz": 3.38, "highest_NQR_line_MHz": 1.01}}}, "structure": {"cell": {"a": 5.402, "b": 9.442, "c": 6.389, "beta": 108.06}, "sites": [["K", "4g", 0, 0.1711, 0], ["Rh", "4h", 0, 0.3336, 0.5], ["Sn", "2c", 0, 0, 0.5], ["O", "4i", 0.275, 0, 0.3301], ["O", "8j", 0.2285, 0.169, 0.6689]], "relaxed_in": "r²SCAN", "starting_structure": "a calculated one from the Alexandria database"}, "ground_state": {"method": "r²SCAN", "program": "dft", "energy_above_hull_meV_per_atom": 0, "magnetic_order": "none"}, "run_times": {"this_property": ["r²SCAN single point with electric field gradients (11 atoms, 240 k-points): 24 s on 4 vCPUs (Intel Xeon)."]}}